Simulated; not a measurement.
{"formula": "CsScMo2O8", "space_group": "P-3m1", "property": "point defect", "of": {"defect": "N on O's site", "site": ["O", "2d", "1/3", "2/3", 0.0646]}, "method": {"name": "r²SCAN supercell at one k-point, searched from several starting structures in PBEsol, corrected for its size, and set against HSE06's band edges", "program": "VASP 6.6.1, with our DFT code for the band edges and the permittivity, and pydefect 0.10.1 for the correction", "known_error": "Twenty-four acceptors' levels were 0.26 eV from measured ones on average, and mostly too deep; formation energies were 0.5 eV off for Schottky and Frenkel pairs, nearly all in halides, and a like calculation of neutral oxygen vacancies was 0.8 eV off."}, "notes": ["Charges from +1 to −1 were calculated, in a supercell of 48 atoms whose images lie 10.0 Å apart. There, at one mean-value k-point, away from Γ, VASP relaxed eleven defect structures with PBEsol, and then, with r²SCAN, the best at each charge that the defect held. A relaxation stops, often at its first step in the second functional, once it is predicted to gain under 4 meV more in the first or 8 meV in the second, and that gain is counted. One that runs out of steps may have up to 50 meV left. The size correction (after Kumagai and Oba) uses a static permittivity of 5.5 to 8.4 by axis. Of two sites it is on the one that is lowest at a charge of −1, by 0.00 eV in PBEsol. Its other charges were started only there, and on another site its levels may differ.", "Each charge's spin was chosen at a k-point that splits degenerate levels, and in PBEsol unless another came close there, so a higher one may be the true one. Only the nearest neighbours are listed, so longer bonds may be left out.", "The remaining notes are on the crystal's structure and ground state.", "In a wide-gap oxide of Ti, V, Nb, Ta, Mo or W, the gap in r²SCAN is typically 0 to 15% below the measured edge of absorption, by our tests."], "caution": "Some of these results are doubtful; see the notes after them.", "values": {"stable_charges": null, "transition_levels": null, "formation_energy_with_fermi_level_at_valence_band_top_eV": null, "formation_energy_with_fermi_level_in_mid_gap_eV": null}, "structure": {"cell": {"a": 5.837, "c": 8.083}, "sites": [["Cs", "1a", 0, 0, 0], ["Sc", "1b", 0, 0, 0.5], ["Mo", "2d", "1/3", "2/3", 0.2777], ["O", "2d", "1/3", "2/3", 0.0646], ["O", "6i", 0.1662, 0.8338, 0.3464]], "relaxed_in": "r²SCAN", "starting_structure": "a calculated one from the Materials Cloud three-dimensional crystals database, as copied in the data set Massive Atomic Diversity"}, "ground_state": {"method": "r²SCAN", "program": "our DFT code", "energy_above_hull_meV_per_atom": 0, "magnetic_order": "none"}, "notes_on_the_results": {"notes": ["The band edges are HSE06's, by our DFT code, 5.2 eV apart. Aligned by the mean electrostatic potential, HSE06's valence-band top lies 0.69 eV below r²SCAN's, and its conduction-band bottom 0.39 eV above r²SCAN's, whose gap is 4.13 eV with the supercell's settings. Unless it is said below, a deep level stays put while those edges move, so its depth changes by that edge's shift.", "The defect's levels aren't settled, since at a charge of +1 the whole cell rearranged. Started from the same rearrangement, the perfect supercell gains nothing that matters in PBEsol, so the rearrangement is the defect's own, and reaches too far for this cell.", "The study goes on without counting those runs of the defect, so none of the numbers below is settled. As the Fermi level rises through the gap, the defect's charge goes from +1 to 0, then −1. (+1/0) isn't settled: it comes out 1.31 eV above the valence-band top and 3.89 eV below the conduction-band bottom, but would move towards the trapped hole's level by as much as that one is too deep. The crossing (+1/−1) doesn't depend on that, and lies 2.07 eV above the valence-band top. (0/−1) lies 2.83 eV above the valence-band top and 2.37 eV below the conduction-band bottom: its hole traps itself on a single N (one with 3 Cs and 1 Mo neighbours). That comes from the closed shell's own orbital, counted from the band edge, which avoids the self-interaction that spreads such a carrier. This level moves with that edge, so HSE06's shift is no part of its depth. A missing state could only deepen the acceptor level.", "At a charge of −1, it has 1 Mo at 1.69 Å, where O had 1 Mo at 1.72 Å. At a charge of +1, with two unpaired electrons and 73% of the atoms' spin on one N, it has 1 Mo at 2.00 Å, where O had 1 Mo at 1.72 Å. At a charge of 0 the defect has the trapped hole. 51% of its orbital is on one N, with 19% on one Mo and 24% in all on two O nearby. The N's bond to Mo, of 1.69 Å, lengthens by 0.09 Å, and its 3 bonds to Cs, of 3.28 Å, lengthen by between 0.12 and 0.17 Å.", "Formation energy, not settled: 3.12 eV with the Fermi level in mid-gap (1.80 eV at the valence-band top and 0.74 eV at the conduction-band bottom), under the conditions of growth that favour the defect most, with chemical potentials, counted from the elements at 0 K, of −1.03 eV for N and −2.65 eV for O, in equilibrium with N₂ gas at 1000 K and 1 bar, solid MoO₂ from the Materials Project, solid Sc₂O₃ from the Materials Project and solid Cs₂MoO₄ from the Materials Project.", "At a charge of 0 the defect can capture an electron from the conduction-band bottom, which frees 2.37 eV. Its luminescence isn't settled, since its levels aren't, so these numbers are only for information. The atoms then move, by 3.5 amu^½ Å in mass-weighted distance, and give 0.99 eV to phonons, so the emission peaks at 1.38 eV. Of that relaxation, 0.39 eV is the correction for the cell's size, mostly for the ions' polarisation beyond it. The motion and its forces are only those within the cell. By the forces that set off that motion, the phonons' mean energy is 86 meV, and so the Huang–Rhys factor is 12. That makes the band 0.69 eV wide at half its height in the cold, and 0.71 eV at 300 K. The two states' parabolas cross 0.48 eV up, which is the classical barrier to capture without light. Any error in HSE06's gap passes into these energies.", "At a charge of +1 at least one starting structure didn't settle, or rearranged the whole cell, and is left out.", "These further numbers aren't settled. Another state at a charge of +1 isn't counted, since the whole cell rearranged. If it is counted, then by r²SCAN's own states, at +1, 0 and −1, without the trapped one, (+1/0) lies 1.85 eV above the valence-band top."]}, "run_times": {"this_property": ["Our DFT code, r²SCAN single point (12 atoms, 48 k-points): 6 s on 4 vCPUs (AMD EPYC).", "Our DFT code, HSE06 single point (12 atoms, 36 k-points): 18 s on 16 vCPUs (AMD EPYC).", "Our DFT code, r²SCAN single point with band energies (12 atoms, 100 k-points, bands at 4 k-points): 7 s on 4 vCPUs (AMD EPYC).", "Our DFT code, r²SCAN DFPT Γ-point phonons, permittivity and Born charges with their ground state (12 atoms, 48 k-points, further k-points of its own for the field's response): 25 s on 16 vCPUs (AMD EPYC).", "pydefect, finite-size charge corrections, 16 runs: 2 to 4 s each on 4 vCPUs (AMD EPYC), summing to 40 s.", "Its runs, timed or not, include those on the perfect crystal, and any on an element, but not those behind its hull of competing phases."]}}